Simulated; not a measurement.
{"formula": "La3Ir3Ga", "space_group": "Cmcm", "property": "plasma frequency and Fermi velocity", "method": {"name": "r²SCAN", "program": "The DFT code and BoltzTraP2 26.3.1", "known_error": "In our tests on 28 metals, its plasma frequencies missed the measured ones by 13% in the median and were mostly too high, most of all in the magnets Fe and FeSn, at 1.7 and 2.6 times the measured."}, "notes": ["BoltzTraP2 interpolated the bands from 303 irreducible k-points. The sums over the Fermi surface are at 300 K, without spin–orbit coupling. The plasma frequency is Drude's, unscreened. All electrons are taken to have one mean free path λ, which isn't calculated. Correlations that make electrons heavier are left out."], "structure": {"cell": {"a": 4.172, "b": 10.871, "c": 14.094}, "sites": [["La", "4c", 0, 0.0175, 0.25], ["La", "8f", 0, 0.2911, 0.1077], ["Ir", "4c", 0, 0.7378, 0.25], ["Ir", "8f", 0, 0.4239, 0.5866], ["Ga", "4a", 0, 0, 0]], "relaxed_in": "r²SCAN", "starting_structure": "a calculated one from the Alexandria database"}, "values": {"plasma_frequency_eV": 2.74, "rms_fermi_velocity_1e5_m_per_s": 3.96, "resistivity_times_mean_free_path_1e-16_ohm_m2": 27.2, "lowest_plasma_frequency_eV": 1.7, "highest_plasma_frequency_eV": 3.64, "resistivity_times_mean_free_path_along_best_axis_1e-16_ohm_m2": 16.2, "resistivity_times_mean_free_path_along_worst_axis_1e-16_ohm_m2": 63.3}, "ground_state": {"method": "r²SCAN", "program": "dft", "energy_above_hull_meV_per_atom": 40, "magnetic_order": "none"}, "notes_on_the_results": {"notes": ["The plasma frequency is 3.64 eV along a, 2.51 along b and 1.70 along c, with a root mean square of 2.74. On their own k-mesh, these sums have 0.42 states per eV and atom at the Fermi level.", "The resistivity times λ is 16.2 × 10⁻¹⁶ Ω m² along a, 30.7 along b and 63.3 along c, with a harmonic mean of 27.2."]}, "run_times": {"this_property": ["r²SCAN single point with band energies, 5 runs (14 atoms, 180 k-points): from 13 s (bands at 60 k-points) to 40 s (bands at 303 k-points) on 16 vCPUs, summing to 2.7 min.", "BoltzTraP2, band interpolation and Boltzmann transport, 3 runs (14 atoms): from 4 s (8 bands, 60 irreducible k-points) to 5 s (9 bands, 303 irreducible k-points) on 4 vCPUs (AMD EPYC), summing to 13 s.", "Together these used 44 vCPU-minutes."]}}